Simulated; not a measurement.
{"formula": "FeCrV4O12", "space_group": "C2", "property": "lattice thermal conductivity", "of": {"temperature_K": 600}, "method": {"name": "the phonons' Boltzmann equation with three-phonon, four-phonon and isotope scattering but none by spins, and wave-like tunnelling between branches, on forces from r²SCAN+U", "program": "The DFT code, phono3py 4.13 and FourPhonon 1.3, with our own scripts for the force constants", "known_error": "In our test of r²SCAN near 300 K on 7 crystals with such strongly damped phonons, it was typically a factor of 1.4 from the measured value, and mostly too low. None of those was a metal or a magnet, or held hydrogen."}, "notes": ["The crystal is taken as perfectly ordered, and any mixing of its elements on one kind of site, as in a solid solution, would usually lower the conductivity, and greatly if their masses differ widely.", "The conductivity is a mean over directions, for the perfect lattice as it is at 0 K, whether or not that survives to this temperature.", "The force constants were fitted to the forces in 142 randomly displaced supercells, with Born charges found by perturbation theory with PBEsol+U, on the crystal as relaxed in that, with a U of 2.8 eV on Cr, 3.5 eV on Fe and 2.4 eV on V.", "The forces are those of the ferrimagnetic state that was calculated, at 0 K. Heat that the spins carry is left out, and so is their scattering of phonons. That scattering would lower the lattice's part, above all where the spins are disordered. In our test at 300 K, MnF₂, MnO and MnTe, and NiO and Fe₂O₃ with a U, came out at 0.7 to 1.4 times their measured conductivities, but Cr₂O₃ at 3.4 times.", "The strongest bonds set the cubic forces' share, which says little of a loosely held atom.", "The carriers' medians are weighted by the heat that each mode carries, and that of the free path needn't be the product of the other two. These medians follow whichever modes still carry the heat, so more scattering can raise them.", "Branches are counted from the lowest at each wavevector.", "The phonons' mesh has 350 wavevectors, and a listed mode's share of the heat is that of all its equivalent wavevectors together. The modes nearest Γ also stand for the longer waves that the mesh misses, so their shares, and those of the lowest frequencies, depend on the mesh. The four-phonon rates are sampled at random, so the lifetime and share of a mode that is scattered mostly that way can be far off.", "Tunnelling between branches is in the conductivity, and is left out of the shares of the heat and of the medians.", "An element's sites are numbered in the order in which the structure lists them.", "The heat capacity and the diffusivity too are the vibrations' alone.", "Wavevectors q are in the reciprocal axes of the conventional cell.", "The remaining notes are on the crystal's structure and ground state.", "In our tests on oxides, the gap in r²SCAN with a U missed measured ones by 0.5 eV on average, and was about as often too wide as too narrow.", "r²SCAN+U can choose the wrong magnetic order, or give one to a crystal that really has none."], "caution": "Some of these results are doubtful; see the notes after them.", "values": {"conductivity_W_per_m_K": 2.1, "conductivity_by_axis_W_per_m_K": {"a": 1.8, "b": 2.1, "c": 2.6}, "principal_conductivities_W_per_m_K": [1.6, 2.1, 2.6], "isotopically_pure_conductivity_W_per_m_K": 2.1, "conductivity_in_100_nm_grains_W_per_m_K": 1.9, "conductivity_by_axis_within_one_100_nm_grain_W_per_m_K": {"a": 1.5, "b": 1.9, "c": 2.3}, "frequency_below_which_heat_is_carried_in_100_nm_grains_cm-1": {"50%": 62, "90%": 196}, "percent_of_heat_by_the_lowest_three_branches_in_100_nm_grains": 76, "lattice_thermal_diffusivity_mm2_per_s": 0.74, "isochoric_heat_capacity_MJ_per_m3_K": 2.87, "heat_carriers": {"median_free_path_nm": 15, "median_speed_km_per_s": 3.1, "median_lifetime_ps": 3.8, "percent_of_heat_capacity_that_carries_half_the_heat": 0.45}, "frequency_below_which_heat_is_carried_cm-1": {"50%": 56, "90%": 169}, "percent_of_heat_by_frequency_cm-1": {"0 to 50": 40, "50 to 100": 41, "100 to 150": 8, "150 to 200": 3, "200 to 250": 2, "250 to 300": 1, "300 to 350": 1, "over 350": 4}, "percent_of_heat_by_branch": {"1": 28, "2": 30, "3": 23, "4": 3, "5": 3, "6": 1, "7 to 54": 13}, "modes_that_carry_the_most_heat": [{"branch": 3, "at": "q = (0, 1/5, 0)", "equivalent_wavevectors": 2, "frequency_cm-1": 44, "speed_km_per_s": 5.7, "lifetime_ps": 8.2, "percent_of_heat": 3.2}, {"branch": 2, "at": "q = (0, 0, 1/7)", "equivalent_wavevectors": 2, "frequency_cm-1": 32, "speed_km_per_s": 3.4, "lifetime_ps": 19, "percent_of_heat": 3.2}, {"branch": 3, "at": "q = (0, 0, 1/7)", "equivalent_wavevectors": 2, "frequency_cm-1": 51, "speed_km_per_s": 5.1, "lifetime_ps": 8.1, "percent_of_heat": 3.0}, {"branch": 3, "at": "q = (0, 1/5, 1/7)", "equivalent_wavevectors": 4, "frequency_cm-1": 68, "speed_km_per_s": 5.7, "lifetime_ps": 3.8, "percent_of_heat": 2.8}, {"branch": 1, "at": "q = (1/5, 0, 0)", "equivalent_wavevectors": 2, "frequency_cm-1": 17, "speed_km_per_s": 3.3, "lifetime_ps": 24, "percent_of_heat": 2.7}, {"branch": 2, "at": "q = (1/5, 0, −1/7)", "equivalent_wavevectors": 2, "frequency_cm-1": 38, "speed_km_per_s": 3.9, "lifetime_ps": 12, "percent_of_heat": 2.6}, {"branch": 1, "at": "q = (1/5, 1/5, 0)", "equivalent_wavevectors": 4, "frequency_cm-1": 28, "speed_km_per_s": 3.2, "lifetime_ps": 11, "percent_of_heat": 2.5}, {"branch": 1, "at": "q = (0, 1/5, 1/7)", "equivalent_wavevectors": 4, "frequency_cm-1": 36, "speed_km_per_s": 3.2, "lifetime_ps": 9.7, "percent_of_heat": 2.3}], "heat_capacity_weighted_anharmonic_linewidth_percent_of_frequency": 5.7, "cubic_forces_at_classical_thermal_displacements_percent_of_harmonic": 22, "four_phonon_percent_of_heat_carrying_phonons_scattering": 22, "tunnelling_percent_of_conductivity": 33}, "structure": {"cell": {"a": 10.23, "b": 8.988, "c": 5.461, "beta": 110.12}, "sites": [["Fe", "2a", 0, 0.0018, 0], ["Cr", "2b", 0, 0.8339, 0.5], ["V", "4c", 0.2111, 0.3166, 0.0348], ["V", "4c", 0.2175, 0.5263, 0.561], ["O", "4c", 0.0998, 0.9878, 0.3859], ["O", "4c", 0.11, 0.8381, 0.8782], ["O", "4c", 0.1316, 0.6852, 0.4602], ["O", "4c", 0.1418, 0.3863, 0.7278], ["O", "4c", 0.1571, 0.4182, 0.2394], ["O", "4c", 0.1686, 0.1288, 0.0572]], "relaxed_in": "r²SCAN+U (U = 2.5 eV on Fe, 1 eV on Cr and 1 eV on V)", "starting_structure": "a calculated one from the Alexandria database"}, "ground_state": {"method": "r²SCAN+U", "program": "dft", "energy_above_hull_meV_per_atom": 48, "magnetic_order": "ferrimagnetic"}, "notes_on_the_results": {"notes": ["The direction of the lowest principal value lies 4° from the normal to b and c.", "The conductivity would be 20% higher without four-phonon scattering, and unchanged in the relaxation-time approximation.", "Our own correction for the longest sound waves, which phono3py's mesh samples poorly, gives 13% of the conductivity.", "The grains' walls are taken to scatter every phonon. The conductivity in grains includes 0.70 W/(m K) of tunnelling, which was calculated again with the walls' scattering added to the modes' widths. The values by axis within one grain include tunnelling.", "Tunnelling isn't calculated again for the mean values without four-phonon scattering and with one isotope of each element, but is held at 0.70 W/(m K).", "By the fitted force constants, the lowest optical mode at Γ is 95 cm⁻¹, moving the atoms mostly along c, with 50% of its kinetic energy on O (25% on O4 and 22% on O5) and 48% on V (25% on V2 and 24% on V1); and the lowest mode of the waves that double the cell, at the zone-boundary point q = (1, 0, 0), is 39 cm⁻¹, with 56% of its kinetic energy on O (20% on O3 and 14% on O4) and 42% on V (23% on V2 and 19% on V1). Under 40 cm⁻¹ the fit can be off by tens of cm⁻¹, and can hide a weak instability. A mode can be low because its atoms are heavy, so these shares needn't show which atom is held most loosely.", "At 600 K its phonons are strongly damped. Heat then also shifts their frequencies, which is left out, and can change the value by a third or more.", "A separate calculation of its harmonic spectrum, by frozen waves, found no imaginary mode at its own wavevectors."]}, "run_times": {"this_property": ["Drawing of randomly displaced supercells: 3 s on 4 vCPUs (Intel Xeon).", "r²SCAN+U single point, 146 runs (spin-polarised): from 18 s (54 atoms, 9 k-points) to 3.1 min (90 atoms, 12 k-points) on 16 vCPUs, summing to 2.9 h.", "PBEsol+U single point, 4 runs (18 atoms, spin-polarised): from 22 s (30 k-points, light settings) to 31 s (45 k-points) on 4 vCPUs (Intel Xeon), summing to 1.7 min.", "PBEsol+U single point (18 atoms, 168 k-points, spin-polarised): 20 s on 16 vCPUs (Intel Xeon).", "PBEsol+U search for the lowest filling of the orbitals, 2 runs (18 atoms, 12 k-points, spin-polarised, light settings): 24 to 30 s each on 4 vCPUs (Intel Xeon).", "PBEsol+U relaxation (18 atoms, 45 k-points, spin-polarised, 6 steps): 14 s on 16 vCPUs (Intel Xeon).", "PBEsol+U single point with band energies, 3 runs (18 atoms, 168 k-points, spin-polarised): from 50 s (bands at 45 k-points) to 76 s (bands at 175 k-points) on 16 vCPUs (Intel Xeon), summing to 3.1 min.", "PBEsol+U DFPT permittivity and Born charges with their ground state (18 atoms, 96 k-points, further k-points of its own for the field's response, spin-polarised): 1.9 min on 16 vCPUs (Intel Xeon).", "phono3py and FourPhonon, phonon Boltzmann transport with three-phonon scattering and randomly sampled four-phonon processes, after a fit of force constants to given forces (18 atoms, 350 three-phonon q-points): 7.1 min on 16 vCPUs (Intel Xeon).", "Together these used 51 vCPU-hours."]}}